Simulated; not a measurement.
{"step": "MoO(HCl)NCl* → MoONCl* + HCl*", "face": "β-Mo₂N(001)", "about": "Part of a network of reactions for the thermal atomic layer deposition of Mo2N on itself. In rev-vdW-DF2 it had the lowest surface energy of 12 endings with the film's own formula, of 8 low-index faces that aren't polar, each in its smallest cell. In rev-vdW-DF2's tests of this slab with Cl, CO and an adatom, a finer k-mesh than the energies' moved an energy of adsorption by up to 0.03 eV (1.3%), a wider cell (where the site was the same) by 0.01 eV (0.4%), and more held layers by 0.01 eV (0.6%), where the percentages are of those energies' mean size. In rev-vdW-DF2 3.5% of the bulk crystal's phonon modes are imaginary, down to 125i cm⁻¹, so it may distort, though this slab didn't. By that functional's static energies this ending would take up more N wherever the film is stable, so a lone fragment here binds to a face that would probably be partly covered. Vibrations are taken on a rigid slab, so by the reduced mass the stretch of a bond to one of its N, other than H's, can be a quarter or more too low. The film is taken to be this form of the crystal, though it may grow in another, or be amorphous.", "method": "Plane-wave PAW DFT in our DFT code. rev-vdW-DF2 made the structures and vibrations, from starts that learned potentials proposed, and r²SCAN+rVV10, optB88-vdW and RPBE are single points on those structures. optB88-vdW is close kin to rev-vdW-DF2, so their agreement shows little, and RPBE has no dispersion, so it binds large fragments too weakly. A star marks what is adsorbed. Each fragment is alone in its cell on a clean face, where a film that grows is crowded and rough. Energies are electronic, with no zero-point energy unless they say so. The slab is Mo72N36, with its lowest 72 atoms held, in a cell of 1.08 nm² by 27.5 Å, with a dipole correction. Its k-mesh is 2×2 shifted for structures and 3×3 shifted for energies, which are extrapolated from a Gaussian smearing of 0.2 eV. Each energy had a search for lower electronic states. rev-vdW-DF2's also tested for a magnet, and the other methods have spin only where it found one. Wavenumbers are with the slab held still, so by the reduced mass the stretch of a bond to one of its atoms is too low, by up to about half where that atom is much the lighter. Reactants and products are each at their lowest found, and apart, from runs that aren't among those timed here. Atoms count as bonded within 1.22 times the sum of their covalent radii plus 0.1 Å, and hollows of different stacking aren't told apart.", "search": "The learned potential PET-MAD began 18 scans and 40 guesses with the bonds half made, and refined the lowest, which it also tried at 24 other places. Another learned potential climbed from 32 copies of the lowest tops. DFT tried 3 of the lowest paths, and a lower one may exist. Moves between sites and conformers are taken to be faster than the step. One calculator jumped between all these structures, which is the likely cause of any warning on its trajectory's energy.", "known_errors": ["Against 15 barriers of small molecules on Ru, Rh, Ir and NiAl, derived from measurements (three are those of functionals that match molecular beams, one of them RPBE), the mean absolute error was 0.41 eV (46% of the mean size) in rev-vdW-DF2, 0.50 (55%) in r²SCAN+rVV10, 0.35 (39%) in optB88-vdW and 0.16 (18%) in RPBE. On average rev-vdW-DF2 put the 7 from the gas 0.56 eV (77%) too low, the 5 splittings on the surface 0.29 eV (31%) too low and the 3 recombinations 0.28 eV (22%) too high. In rev-vdW-DF2, 29 differences between them of over 0.2 eV (0.87 on average) were 58% off, and 86% had the right sign. So rev-vdW-DF2 missed our pass mark (0.2 eV and 25%, with differences under 50% off and 85% right in sign). RPBE met it. Trends between faces are barely tested. No measured case had a halogen, a precursor or a large ligand, or was on Mo or a silicide.", "In all 26 whole reactions that were checked against tabulated enthalpies (of metal halides, carbonyls and RuO₄), all four methods put the way from the gaseous precursor to the film too far uphill, by a mean 1.6 to 1.9 eV a molecule (47% to 57% of the mean size). Their spread doesn't show this error, and how it's shared among the steps is unknown.", "A random 162 steps were searched again on PET-MAD alone, about three times as hard and from another seed. In rev-vdW-DF2 its top was over 0.1 eV lower (about 14% of a typical barrier) in 24, and that much higher in 11. Only 10 of the lower ones were converged saddles that lead to the products, and those were at most 0.5 eV lower.", "As a test of the program alone, VASP made r²SCAN+rVV10 single points on the same structures for 1099 steps of smaller fragments without spin. Its barriers differed from our DFT code's by a mean 0.004 eV (0.6% of their mean size), and by at most 0.03."], "outcome": "The top is a saddle that was converged on DFT's forces, with a negative curvature along its mode. DFT relaxations from its two sides gave the structures before and after it. Those could stop at 0.05 eV/Å, so either may be a shelf and no true minimum.", "reaction_energy_eV": {"rev-vdW-DF2": -0.05, "r²SCAN+rVV10": 0.02, "optB88-vdW": -0.08, "RPBE": -0.22, "range": "0.24 eV, of values near zero (0.10 eV without RPBE)", "signs": "too near zero to tell"}, "in_rev-vdW-DF2": {"apart": {"MoO(HCl)NCl*": "Mo to 4 Mo; Cl to 1 Mo (×2); N to 1 Mo; O to 1 Mo", "MoONCl*": "Mo to 4 Mo; N to 2 Mo; O to 1 Mo", "HCl*": "Cl to 1 Mo"}, "along_the_path": {"before": {"eV_against_the_top_on_the_structures_mesh": -0.13, "parting_Mo1–Cl2_Å": 2.98, "bonded": "Mo to 4 Mo; Cl to 1 Mo (×2); N to 1 Mo; O to 1 Mo"}, "top": {"eV_against_the_top_on_the_structures_mesh": 0.0, "parting_Mo1–Cl2_Å": 3.85, "bonded": "Mo to 4 Mo; Cl to 1 Mo; N to 1 Mo; O to 1 Mo"}, "after": {"eV_against_the_top_on_the_structures_mesh": -0.24, "parting_Mo1–Cl2_Å": 4.56, "bonded": "Mo to 4 Mo; Cl to 1 Mo (×2); N to 1 Mo; O to 1 Mo"}}, "at_the_top": {"bonds_to_the_slab_Å": {"Mo1–Mo(s)": [2.66, 2.8, 2.97, 3.11], "Cl4–Mo(s)": [2.58], "N5–Mo(s)": [2.02], "O6–Mo(s)": [1.98]}, "own_bonds_Å": {"Cl2–H3": 1.33, "Mo1–Cl4": 2.47, "Mo1–N5": 1.75, "Mo1–O6": 1.87}, "bader_charge_e": -1.26, "bader_charges_e": {"Mo1": 1.31, "Cl2": -0.37, "H3": 0.33, "Cl4": -0.6, "N5": -0.96, "O6": -0.98}, "work_function_eV": {"clean": 4.15, "with_it": 4.38}, "d_band_centre_of_the_bonded_atoms_when_clean_eV": -0.3, "largest_move_of_a_slab_atom_Å": 0.17, "wavenumbers_cm-1": "56i 58 91 101 112 142 173 191 228 278 340 406 473 477 491 653 833 2323", "structure_Å": "Mo1 0.00 0.00 1.79; Cl2 -1.85 3.31 2.47; H3 -0.54 3.07 2.57; Cl4 1.31 2.01 2.35; N5 1.30 -1.17 1.85; O6 -1.54 -1.06 1.80; Mo(s) 1.34 1.74 -0.21; Mo(s) -1.61 -1.18 -0.18; Mo(s) 1.36 -1.19 -0.16; Mo(s) -1.57 1.74 -0.26"}}, "doubts": ["Some of these results are doubtful; see the notes after them."], "notes_on_the_results": {"doubts": ["MoO(HCl)NCl* is 0.11 eV higher in rev-vdW-DF2 in the lowest pose found with no bond past the usual limit."]}, "run_times": ["a search for a fragment's poses with the learned potential PET-MAD (114 atoms): 1,096 s on 16 vCPUs (AMD EPYC).", "a search for a step's saddles with the learned potential PET-MAD (114 atoms): 1,962 s on 16 vCPUs (Intel Xeon).", "rev-vdW-DF2 search for a saddle and its ends in our DFT code, with the learned potential PET-MAD choosing the steps, 5 runs (114 atoms): 430 to 1,938 s each on 16 vCPUs (AMD EPYC, Intel Xeon).", "rev-vdW-DF2 relaxation of a slab in our DFT code (108 atoms): 56 s on 16 vCPUs (AMD EPYC).", "rev-vdW-DF2 single point on a slab in our DFT code, with a search for lower electronic states, 3 runs (108 to 114 atoms): 31 to 1,487 s each on 16 vCPUs (AMD EPYC, Intel Xeon).", "r²SCAN+rVV10 single point on a slab in our DFT code, with a search for lower electronic states, 2 runs (108 to 114 atoms): 227 to 370 s each on 16 vCPUs (AMD EPYC).", "optB88-vdW single point on a slab in our DFT code, with a search for lower electronic states, 2 runs (108 to 114 atoms): 95 to 246 s each on 16 vCPUs (Intel Xeon).", "RPBE single point on a slab in our DFT code, with a search for lower electronic states, 2 runs (108 to 114 atoms): 122 to 285 s each on 16 vCPUs (Intel Xeon).", "searches for saddles and their ends with a learned potential, and not DFT (114 atoms): 34 s on one shared H100.", "rev-vdW-DF2 force constants of an adsorbate by finite differences in our DFT code (114 atoms): 629 s on 16 vCPUs (AMD EPYC)."]}